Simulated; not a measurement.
{"formula": "La3Cu4P4", "space_group": "Immm", "property": "optical response and colour of a metal", "method": {"name": "r²SCAN", "program": "dft", "known_error": "In our tests on 21 metals, its reflectance near 633 nm missed the measured one by 4 percentage points in the median, but by 19 to 28 in copper, TiN and AuAl₂, and in an earlier test by 38 in VN."}, "notes": ["The spectrum is that of independent particles, without local fields or spin–orbit coupling. The free electrons' damping isn't calculated, but taken as 0.1 eV. The transitions between bands are smeared by 0.1 eV, and their lifetimes, which would smooth peaks and dips, are left out.", "A reflectance is a flat surface's at normal incidence, and the colour is that of its mirror reflection in daylight. They and ε are means over polarisations. The film is free-standing and has that mean ε, and the sunlight is AM1.5G. The sphere is far smaller than the wavelength, and a value for a range is a mean over photon energy.", "r²SCAN puts the filled d bands of Cu too high, so any transitions from them begin too low, in a true metal by some tenths of an eV. r²SCAN misplaces the f levels of La, so the transitions from or to them are unreliable.", "The lowest plasmon is taken as the first energy at which ε₁ rises through zero with an ε₂ under 2, or under 5 if that zero is sharp. The strongest peak of energy loss can lie far higher. Over 8 eV ε₁ often grazes zero, so the plasmon can be many eV wide, and another zero could have counted. Its energy hasn't been tested against measurement."], "caution": "The crystal's structure or ground state is in some doubt; see the notes after the results.", "structure": {"cell": {"a": 4.056, "b": 4.199, "c": 23.586}, "sites": [["La", "2a", 0, 0, 0], ["La", "4j", 0.5, 0, 0.1479], ["Cu", "4i", 0, 0, 0.2501], ["Cu", "4j", 0.5, 0, 0.4037], ["P", "4i", 0, 0, 0.4503], ["P", "4j", 0.5, 0, 0.3055]], "relaxed_in": "r²SCAN", "starting_structure": "a calculated one from the Open Quantum Materials Database"}, "values": {"unscreened_plasma_energy_of_free_electrons_eV": 2.65, "least_unscreened_plasma_energy_over_polarisations_eV": 2.31, "polarisation_of_plasmon_and_onset": "along a", "lowest_plasmon_eV": 15.07, "interband_onset_eV": null, "reflectance_percent": {"450 nm": 41, "550 nm": 45, "633 nm": 45, "650 nm": 45}, "permittivity_at_633_nm": {"ε1": 7.9, "ε2": 17}, "interband_ε2": {"0.5 eV": 31, "0.75 eV": 24, "1 eV": 24, "1.25 eV": 17, "1.5 eV": 12, "2 eV": 17, "3 eV": 12, "5 eV": 7.2}, "colour_CIELAB": {"L*": 73, "a*": -1, "b*": 3, "C*": 4}, "sunlight_absorbed_by_an_opaque_piece_percent": 54, "daylight_through_a_10_nm_film_percent": 29, "width_of_hyperbolic_range_eV": 0.0, "absorption_of_a_small_sphere_in_water_um2_per_um3": {"400 to 700 nm": 14, "700 to 1350 nm": 6.7}, "mean_interband_ε2_from_800_to_2500_nm": 21}, "ground_state": {"method": "r²SCAN", "program": "dft", "energy_above_hull_meV_per_atom": 77, "magnetic_order": "none"}, "notes_on_the_results": {"notes": ["The free electrons' plasma energy is 2.65 eV (3.0 along a, 2.6 along b and 2.3 along c). The plasmon is given for light polarised along a, where the crystal conducts best. That polarisation's ε₁ first rises through zero at 0.74 eV, but with an ε₂ of 20 that is too damped to count as a plasmon. The lowest zero that is sharp, or has little loss, is the plasmon at 15.07 eV.", "Up to 8 eV, the mean ε₂ of the transitions between bands has local peaks of 17 at 2.0 eV and 9.1 at 5.8 eV. For light polarised along a, the ε₂ of the transitions between bands is already over 1 at 0.3 eV, the lowest energy that is looked at, so no onset is given. A clear window, in which it stays under 1 just above the plasmon, is looked for only where the plasmon lies under 5 eV.", "At 633 nm, by axis, ε is 8.9 + 13i along a, 5.1 + 11i along b and 9.8 + 27i along c. Depending on the polarisation, it reflects 41% along a, 38% along b and 54% along c, a contrast of 16 points.", "Between 0.5 and 5 eV, a small sphere of it in water absorbs with its most prominent peak at 1.48 eV, where its cross-section for each volume is 8.6 μm² per μm³ and ε is 0.23 + 11i for the polarisation that absorbs most. By 5 eV that cross-section has risen further, to 54. The sphere's plasmon needs ε₁ near −3.5 and a small ε₂.", "From 5.86 eV to 6.91 eV, ε₁ is negative for one polarisation and positive for another, and that is the widest of several such stretches. But to count as hyperbolic it has to be larger in size than ε₂ in both, and no such range is 0.05 eV wide. Within that stretch it comes nearest at 6.08 eV, where ε is −0.52 + 8.1i along a, 0.61 + 7.6i along b and −1.3 + 8.8i along c.", "The remaining notes are on the crystal's structure and ground state.", "Started from a learned potential's guess instead, DFT relaxes the crystal into another form, with space group Immm and 18.94 Å³ per atom, which is 23 meV per atom lower, and which the energy above the hull doesn't count."]}, "run_times": {"this_property": ["r²SCAN single point with independent-particle optics (11 atoms, 288 k-points, 161 bands, k·p interpolation between the k-points): 3.0 min on 4 vCPUs (AMD EPYC)."]}}